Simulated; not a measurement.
{"formula": "SrSb2O6", "space_group": "P-31m", "property": "vacancy", "of": {"defect": "O vacancy", "charge": 0}, "method": {"name": "r²SCAN supercell, relaxed in a fixed cell", "program": "dft", "known_error": "In 25 pure metals the vacancy's energy was 0.3 eV from the measured one on average and up to 1.1 eV off, and O's in twelve oxides 0.8 eV and up to 1.9; no alloy or metallic compound was checked, and of magnetic compounds only two oxides, whose O vacancies were 0.3 and 0.9 eV too high."}, "notes": ["It is in a supercell of 72 atoms that repeats every 10.6 Å.", "In the compound the chemical potential of O is at most its element's, and wherever it is lower, the vacancy costs less by as much.", "Only the neutral defect was calculated, though in a crystal with a gap a charged one may cost less.", "The values leave out spin–orbit coupling.", "The remaining notes are on the crystal's structure and ground state.", "The gap in r²SCAN is typically 20 to 30% too narrow, by our tests."], "structure": {"cell": {"a": 5.291, "c": 5.397}, "sites": [["Sr", "1a", 0, 0, 0], ["Sb", "2d", "1/3", "2/3", 0.5], ["O", "6k", 0.3771, 0, 0.2951]], "relaxed_in": "r²SCAN", "starting_structure": "a measured one from the Crystallography Open Database"}, "values": {"formation_energy_with_its_atom_put_in_its_element_eV": 4.05, "the_same_with_no_atom_moved_eV": 4.37, "element_as": "O₂ molecules", "change_of_net_moment_muB": 0.0}, "ground_state": {"method": "r²SCAN", "program": "dft", "energy_above_hull_meV_per_atom": 0, "magnetic_order": "none"}, "notes_on_the_results": {"notes": ["Relaxing moves the nearest atoms: 2 Sb by 0.06 Å inwards.", "The crystal's gap in r²SCAN is 3.73 eV, and the vacancy leaves 2.0 electrons in it, about 1.5 eV above the valence band.", "A learned potential (PET-OMat) gave DFT its first guess, and found no other low minimum by pushing the atoms around this vacancy."]}, "run_times": {"this_property": ["The learned potential PET-OMat, relaxations of a supercell with a vacancy (71 atoms, 1 defect position): 64 s on 16 vCPUs (AMD EPYC).", "r²SCAN relaxation in a fixed cell, 2 runs (2×2×2 k-mesh): 32 s (71 atoms, 6 steps) and 32 s (72 atoms, 5 steps) on 16 vCPUs (AMD EPYC).", "r²SCAN single point, 4 runs (71 atoms): from 23 s (2×2×2 k-mesh, spin-polarised) to 63 s (3×3×3 k-mesh) on 16 vCPUs (AMD EPYC), summing to 2.5 min.", "r²SCAN single point (9 atoms, 6×6×6 k-mesh): 8 s on 4 vCPUs (AMD EPYC).", "Together these used 74 vCPU-minutes.", "Its runs, timed or not, include those on the perfect crystal, but not any shared ones behind its element's energy."]}}